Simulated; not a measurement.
{"formula": "Mg2Ni9P3", "space_group": "C2/c", "property": "Bader charges", "method": {"name": "r²SCAN, with Bader's analysis of the density", "program": "our DFT code", "known_error": "In our tests on over 100 crystals, our DFT code's and VASP's mean charges of an element differed by 0.01 e in the median, and by about 0.3 e at most, in perchlorates, where our DFT code's match a calculation with all the electrons."}, "notes": ["Sites are numbered by element in the order of the structure's list, and are given only where an element's atoms differ by 0.05 e or more.", "A Bader charge is not an oxidation state: in a salt it's usually smaller, and in an alloy it also counts how the atoms share the space.", "Our own script averages the atoms' charges, and gives any maximum of the density on a bond between two like atoms of a non-metal or metalloid to those atoms.", "Electrons between the atoms, as in an electride, count as an atom's unless the density has a maximum there."], "values": {"mean_charges_e": {"Mg": 1.63, "Ni": -0.18, "P": -0.56}, "charges_of_unlike_sites_e": {"Ni1": -0.16, "Ni2": -0.22, "Ni3": -0.05, "Ni4": -0.18, "Ni5": -0.27}, "mean_basin_volumes_Å3": {"Mg": 5.2, "Ni": 12.0, "P": 13.8}}, "structure": {"cell": {"a": 11.833, "b": 6.649, "c": 9.028, "beta": 115.9}, "sites": [["Mg", "8f", 0.1743, 0.0817, 0.247], ["Ni", "4e", 0, 0.3466, 0.25], ["Ni", "8f", 0.0561, 0.0676, 0.9176], ["Ni", "8f", 0.0982, 0.4083, 0.0417], ["Ni", "8f", 0.1044, 0.3204, 0.7494], ["Ni", "8f", 0.2287, 0.4129, 0.4321], ["P", "4c", 0.25, 0.25, 0], ["P", "8f", 0.0896, 0.2438, 0.5078]], "relaxed_in": "r²SCAN", "starting_structure": "a calculated one from the Alexandria database"}, "ground_state": {"method": "r²SCAN", "program": "our DFT code", "energy_above_hull_meV_per_atom": 31, "magnetic_order": "none"}, "run_times": {"this_property": ["Our DFT code, r²SCAN single point with Bader charges (28 atoms, 300 k-points): 2.2 min on 16 vCPUs (Intel Xeon)."]}}